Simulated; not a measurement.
{"formula": "Rb3TlPu2Te6", "space_group": "C2/m", "property": "Bader charges", "method": {"name": "r²SCAN+rVV10, with Bader's analysis of the density", "program": "our DFT code", "known_error": "In our tests on over 100 crystals, our DFT code's and VASP's mean charges of an element differed by 0.01 e in the median, and by about 0.3 e at most, in perchlorates, where our DFT code's match a calculation with all the electrons."}, "notes": ["A Bader charge is not an oxidation state: in a salt it's usually smaller, and in an alloy it also counts how the atoms share the space.", "Our own script averages the atoms' charges, and gives any maximum of the density on a bond between two like atoms of a non-metal or metalloid to those atoms.", "The values leave out spin–orbit coupling.", "The remaining notes are on the crystal's structure and ground state.", "A partly filled 5f shell has several states in r²SCAN, and a calculation can end in one that is up to 0.1 eV per atom above the lowest, with another gap and another ranking of the magnetic orders. In our tests, r²SCAN's volumes for metals with moments on plutonium ran from 6% too small to 10% too large.", "The ground state's moments on plutonium are the spins alone, without the orbital moments that spin–orbit coupling brings. The real moments on plutonium, and their order, may be quite different, and in many such metals they vanish.", "r²SCAN+rVV10 can choose the wrong magnetic order, or give one to a crystal that really has none."], "caution": "The crystal's structure or ground state is in some doubt; see the notes after the results.", "structure": {"cell": {"a": 8.031, "b": 13.99, "c": 8.722, "beta": 108.03}, "sites": [["Rb", "2a", 0, 0, 0], ["Rb", "4g", 0, 0.3453, 0], ["Tl", "2d", 0, 0.5, 0.5], ["Pu", "4h", 0, 0.1687, 0.5], ["Te", "4i", 0.2069, 0, 0.6974], ["Te", "8j", 0.2487, 0.3207, 0.7054]], "relaxed_in": "r²SCAN+rVV10", "starting_structure": "a calculated one from the Alexandria database"}, "values": {"mean_charges_e": {"Rb": 0.78, "Tl": 0.44, "Pu": 1.64, "Te": -1.01}, "mean_basin_volumes_Å3": {"Rb": 30.3, "Tl": 30.9, "Pu": 22.8, "Te": 49.6}}, "ground_state": {"method": "r²SCAN+rVV10", "program": "our DFT code", "energy_above_hull_meV_per_atom": 58, "magnetic_order": "antiferromagnetic"}, "notes_on_the_results": {"notes": ["The remaining notes are on the crystal's structure and ground state.", "In its magnetic order, a distortion strains the crystal by up to 0.9% and shifts atoms by up to 0.01 Å, which is averaged out in the structure that is given.", "The ground state's band edges weren't searched for again with spin–orbit coupling, so its gap with that may be too wide.", "In r²SCAN+rVV10, a gap as narrow as this crystal's is often half the real one, or less."]}, "run_times": {"this_property": ["Our DFT code, r²SCAN+rVV10 single point with Bader charges (24 atoms, 96 k-points, spin-polarised): 19 min on 16 vCPUs (Intel Xeon)."]}}